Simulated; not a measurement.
{"formula": "Ta3V2Ge3", "space_group": "P6_3/mcm", "property": "electric field gradients and quadrupole couplings", "method": {"name": "r²SCAN", "program": "dft", "known_error": "In our tests on 74 crystals, none a known magnet or with a U, 83 quadrupole couplings lay typically 10% from the measured ones, but small ones can be far off, and in four salts with nearly degenerate d orbitals Fe's Mössbauer splittings were mostly 1.6 to 3 times too large."}, "notes": ["The gradients are for atoms at rest. Vzz is the tensor's principal value of largest size. A coupling is the size of eQVzz/h, for the isotope's tabulated quadrupole moment Q (Stone, IAEA, INDC(NDS)-0833, 2021).", "Spin–orbit coupling is left out, which can move the gradients at and beside Ta. In our tests it moved some heavy elements' by next to nothing, and Bi's in Bi₂Se₃ by over half.", "The gradients are those of the magnetic state, whose order, uneven filling of the orbitals or slight distortion can give a site a gradient or an asymmetry that the structure's symmetry forbids. Where it makes a site's atoms differ, the largest is given. An NQR line leaves out the hyperfine field of that order, which would split it."], "caution": "Some of these results are doubtful; see the notes after them.", "structure": {"cell": {"a": 7.474, "c": 5.055}, "sites": [["Ta", "6g", 0.2345, 0, 0.25], ["V", "4d", "1/3", "2/3", 0], ["Ge", "6g", 0.5954, 0, 0.25]], "relaxed_in": "r²SCAN", "starting_structure": "a guess, made by putting other elements into another crystal's structure, and relaxing or resizing it with learned potentials"}, "values": {"sites": {"Ta": {"Vzz_1e21_V_per_m2": 2.37, "asymmetry": 0.06, "isotope": "181Ta", "quadrupole_coupling_size_MHz": 181, "highest_NQR_line_MHz": 38.9}, "V": {"Vzz_1e21_V_per_m2": -3.96, "asymmetry": 0.0, "Vzz_axis": "along c (towards a neighbouring V)", "isotope": "51V", "quadrupole_coupling_size_MHz": 4.98, "highest_NQR_line_MHz": 1.07}, "Ge": {"Vzz_1e21_V_per_m2": 9.35, "asymmetry": 0.57, "isotope": "73Ge", "quadrupole_coupling_size_MHz": 44.3, "highest_NQR_line_MHz": 7.19}}}, "ground_state": {"method": "r²SCAN", "program": "dft", "energy_above_hull_meV_per_atom": 5, "magnetic_order": "antiferromagnetic", "kind_of_order_is_decided_in_this_method": false}, "notes_on_the_results": {"notes": ["By Löwdin's projections, V's d orbitals hold 4.04 electrons, and dxy + dx²−y² − (dxz + dyz)/2 − dz² is −0.11, with z along the axis of Vzz. These counts move charge from anions to cations, so they compare only between sites with like neighbours, and to about 0.03 electron. A positive imbalance makes Vzz more positive, but uneven p orbitals, which aren't counted, often outweigh it.", "At Ta and Ge, a coarser mesh of k-points may change the gradient by up to a quarter, or by 0.04 × 10²¹ V/m² where it is small.", "The remaining notes are on the crystal's structure and ground state.", "The magnetic order is undecided, since the lowest states are too close to rank with confidence. Only some starts reach its moments, and DFT often gives such a metal moments that the real one lacks, so this one's may not be real."]}, "run_times": {"this_property": ["r²SCAN single point with electric field gradients, 2 runs (16 atoms, spin-polarised): 31 s (490 k-points) and 1.9 min (1,053 k-points) on 16 vCPUs (AMD EPYC).", "r²SCAN single point (16 atoms, 490 k-points, spin-polarised): 75 s on 16 vCPUs (AMD EPYC).", "Together these used 59 vCPU-minutes."]}}